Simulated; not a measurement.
{"material": "amorphous SiO₂/largely crystalline HfO₂ with an oxide layer of 50% Mg and 50% U", "family": "dipole layers between amorphous silica and largely crystalline hafnia", "design": {"dopant": "U", "codopant": "Mg", "share": 50}, "added_cations_1e14_per_cm2": {"Mg": 3.63, "U": 3.63}, "method": "Learned potentials made this structure. NEP89 quenched the two films, and PET-MAD relaxed them, and then, with every mass set to 25 u, melted the middle of the stack at 5000 K, held it at 3200 K for 4.5 ps, cooled it to 1400 K in 9 ps and then to 100 K, and relaxed it. r²SCAN at 500 eV (PAW, Γ point, dipole correction) then relaxed it for up to 12 steps, towards 0.12 eV/Å. Atoms tagged 0 stayed where the potentials put them, and those tagged 2 moved as one body. The undoped stacks' and crystalline oxides' values were calculated beforehand in the DFT code, with the same PAW files. A threshold shift is the vacuum step of a blank, which is the same stack with a layer of HfO₂, less this stack's.", "check_against_measurements": "This method missed its check: for six elements, differences between mean shifts were 0.32 V off, where 0.25 was allowed and predicting no change gives 0.44. That supports a large change's direction, and not its size. The other quantities are unchecked. No measured shift was compared for U.", "limits": "There is no silicon channel, gate metal or fixed charge, and the layer was put at the interface by hand. The potentials have no explicit long-range electrostatics. PET-MAD's energies favour large dipoles more than r²SCAN's do, so it probably exaggerates differences between layers. The slab's free faces can set its gap. The melt's height is fixed by an assumed volume for each oxide, which the added thickness mostly repeats.", "note": "This is one small glass. Its step scatters from glass to glass by 0.6 to 1.2 V, depending on the layer, so only the mean of many is a prediction. A state's shares are as the DFT code divides it among the atoms, and another division would give other shares.", "zero_of_the_shifts": "The blank only adds HfO₂ to HfO₂, which should shift nothing, yet its vacuum step lies 0.26 ± 0.05 V from that of the stack with no layer, for an unknown cause. So the zero of these shifts is unsure by about that much, and those from the blank were mostly more negative than the measured ones.", "threshold_shift_of_all_cells_V": {"mean": -0.366, "standard_error": 0.068, "cells": 126, "mean_from_the_stack_with_no_layer": -0.092}, "r2SCAN": {"vacuum_step_hafnia_less_silica_eV": -0.943, "slab_gap_eV": 0.921, "highest_filled_state_shares": {"O": 0.73, "Si": 0.01, "Hf": 0.02, "Mg": 0.0, "U": 0.24}, "lowest_empty_state_shares": {"O": 0.12, "Si": 0.0, "Hf": 0.0, "Mg": 0.0, "U": 0.88}, "threshold_shift_V": -0.915, "largest_force_left_eV_per_angstrom": 0.064, "dopants": {"Mg": {"effective_coordination_number": 4.31, "oxygen_bond_angstrom": 2.03, "share_of_its_oxygens_on_Si": 0.6, "share_of_its_oxygens_on_Hf": 0.27}, "U": {"effective_coordination_number": 4.46, "oxygen_bond_angstrom": 2.008, "share_of_its_oxygens_on_Si": 0.47, "share_of_its_oxygens_on_Hf": 0.32}}, "Si_O_Si_bridges": 38, "oxygens_on_one_Si": 20, "O_O_bonds": 0}, "structure_from_the_learned_potentials": {"cell_angstrom": [10.5, 10.5, 30.0], "elements": "O O Si O Si O O O O O Si Si O O O O O O O Si O O Si O O O O O Si O O O O Si O Si O Si O O Si O O O Si O O O Si O Si Si Si Si Si O O O O O O O O O Si Si Si Si O Si O Si Hf O O O Hf Hf O O O O O O Hf Hf O O O O O O O O O O O O O O O Hf Hf O O Hf Hf O O Hf Hf O O O Hf O O Hf Hf Hf O Hf O O O O O Hf O O Hf Hf O Hf O O O O Hf Hf O O Hf Hf O O O O Mg O O O O Mg Mg U Mg O O U U O O O U O O O", "tags": "000100110111100000111011001101010000010101100100101111111100111110000000112212212121222121111221222222112111122221221122112121122211211112121112111111111111111111111111", "positions_angstrom": [[3.497, 2.172, 6.586], [4.709, 10.22, 8.913], [0.591, 2.062, 8.948], [7.447, 2.569, 9.666], [2.102, 1.363, 6.596], [1.678, 7.81, 5.488], [0.689, 1.975, 10.564], [4.452, 1.981, 13.302], [9.574, 1.588, 8.604], [8.447, 0.324, 10.776], [6.871, 4.018, 10.032], [10.426, 5.624, 12.136], [5.576, 3.9, 11.064], [1.025, 2.388, 5.931], [9.637, 4.157, 6.679], [4.038, 8.484, 6.14], [7.383, 0.137, 8.555], [5.687, 0.768, 6.746], [5.209, 8.391, 10.674], [4.96, 5.22, 12.002], [1.128, 6.292, 12.914], [10.448, 8.305, 9.221], [4.678, 1.013, 9.933], [7.99, 4.748, 10.922], [1.365, 6.654, 7.869], [8.922, 6.267, 8.3], [8.086, 7.832, 10.26], [2.428, 7.934, 10.121], [2.509, 8.99, 6.246], [0.735, 1.439, 16.265], [2.26, 10.498, 5.721], [3.366, 1.172, 10.858], [4.19, 7.248, 8.517], [8.236, 1.189, 9.423], [9.948, 6.637, 5.953], [6.011, 10.142, 7.887], [7.526, 5.428, 6.259], [3.988, 7.446, 10.107], [5.747, 3.474, 6.661], [6.33, 6.086, 12.388], [4.978, 2.168, 7.201], [10.232, 6.211, 10.641], [0.206, 4.036, 12.032], [4.911, 2.234, 8.844], [9.001, 5.64, 6.808], [7.246, 3.761, 13.255], [5.216, 6.1, 6.621], [1.629, 1.094, 8.145], [0.552, 2.483, 12.108], [0.963, 3.523, 8.308], [6.881, 6.788, 16.31], [9.394, 7.116, 9.607], [4.196, 9.377, 13.965], [3.29, 1.244, 12.498], [7.66, 5.119, 12.5], [4.088, 6.071, 10.934], [7.221, 5.414, 15.615], [2.034, 2.256, 12.835], [6.573, 4.87, 8.714], [2.074, 9.091, 7.799], [5.357, 10.193, 17.902], [5.872, 0.824, 11.026], [10.072, 1.738, 13.137], [3.112, 10.234, 13.106], [2.122, 0.851, 16.8], [6.244, 4.941, 7.107], [4.938, 7.596, 7.149], [1.471, 7.997, 8.794], [6.199, 8.6, 7.421], [1.042, 6.544, 6.27], [1.518, 5.007, 5.986], [0.704, 3.779, 6.706], [7.646, 6.773, 19.366], [4.568, 4.249, 17.414], [6.314, 6.558, 22.696], [9.814, 4.036, 22.507], [2.525, 9.867, 19.928], [8.064, 5.443, 22.989], [8.06, 9.322, 24.442], [8.423, 0.245, 20.961], [6.314, 4.034, 22.505], [4.58, 4.806, 20.626], [2.813, 6.558, 22.698], [6.12, 2.194, 19.356], [4.563, 5.444, 22.988], [1.062, 0.196, 22.974], [8.067, 6.883, 24.509], [7.046, 8.128, 15.37], [9.813, 1.315, 22.688], [6.127, 2.236, 16.337], [2.302, 0.611, 18.418], [6.527, 5.05, 18.825], [8.528, 3.028, 20.124], [4.561, 9.323, 24.446], [4.564, 6.883, 24.512], [7.708, 8.768, 19.646], [6.311, 9.286, 22.493], [4.562, 4.069, 24.458], [9.814, 6.561, 22.687], [4.561, 1.628, 24.503], [9.814, 9.289, 22.491], [6.314, 8.033, 24.079], [3.985, 8.764, 16.834], [8.003, 5.375, 20.895], [2.813, 9.284, 22.492], [9.717, 1.677, 15.104], [9.892, 4.608, 20.309], [0.856, 0.117, 20.904], [4.393, 10.41, 20.77], [1.062, 5.444, 22.987], [9.814, 8.031, 24.074], [1.064, 4.07, 24.459], [1.063, 1.627, 24.505], [5.692, 7.277, 19.779], [2.813, 8.032, 24.08], [2.812, 1.31, 22.687], [3.22, 1.976, 16.269], [5.677, 9.326, 19.676], [9.813, 2.777, 24.087], [6.313, 2.776, 24.085], [10.173, 4.897, 18.409], [0.995, 6.624, 18.339], [8.062, 4.069, 24.461], [5.406, 7.055, 17.0], [2.812, 4.034, 22.504], [4.893, 10.05, 15.314], [8.06, 6.863, 17.429], [4.562, 0.194, 22.973], [1.058, 6.882, 24.509], [6.313, 1.311, 22.691], [9.708, 9.098, 20.184], [2.585, 3.986, 20.381], [8.063, 1.627, 24.507], [4.564, 5.886, 18.58], [0.193, 6.457, 16.511], [1.156, 8.431, 19.416], [3.531, 2.625, 19.24], [1.062, 9.322, 24.445], [9.81, 1.458, 20.185], [8.063, 0.197, 22.974], [0.765, 2.961, 20.263], [2.472, 9.885, 16.257], [6.561, 3.807, 20.372], [2.813, 2.776, 24.083], [8.999, 3.337, 15.745], [3.71, 7.992, 14.617], [8.091, 9.244, 12.891], [4.191, 4.7, 13.248], [9.196, 5.147, 16.638], [8.705, 0.084, 15.745], [0.939, 8.334, 14.663], [9.023, 5.837, 12.991], [9.822, 0.06, 18.84], [3.312, 3.404, 14.346], [6.176, 2.283, 12.474], [4.819, 2.224, 17.753], [7.112, 3.554, 15.194], [9.669, 7.032, 19.727], [5.608, 9.351, 13.111], [7.007, 9.275, 11.303], [1.704, 6.753, 14.935], [3.787, 8.56, 18.929], [7.179, 1.223, 13.91], [2.589, 5.415, 18.933], [7.069, 10.024, 14.754], [2.64, 7.186, 17.066], [2.256, 4.974, 15.159], [1.125, 5.419, 20.93]]}, "structure_after_r2SCAN": {"cell_angstrom": [10.5, 10.5, 30.0], "elements": "O O Si O Si O O O O O Si Si O O O O O O O Si O O Si O O O O O Si O O O O Si O Si O Si O O Si O O O Si O O O Si O Si Si Si Si Si O O O O O O O O O Si Si Si Si O Si O Si Hf O O O Hf Hf O O O O O O Hf Hf O O O O O O O O O O O O O O O Hf Hf O O Hf Hf O O Hf Hf O O O Hf O O Hf Hf Hf O Hf O O O O O Hf O O Hf Hf O Hf O O O O Hf Hf O O Hf Hf O O O O Mg O O O O Mg Mg U Mg O O U U O O O U O O O", "tags": "000100110111100000111011001101010000010101100100101111111100111110000000112212212121222121111221222222112111122221221122112121122211211112121112111111111111111111111111", "positions_angstrom": [[3.497, 2.172, 6.586], [4.709, 10.22, 8.913], [0.591, 2.062, 8.948], [7.45, 2.565, 9.692], [2.102, 1.363, 6.596], [1.678, 7.81, 5.488], [0.7, 1.976, 10.559], [4.491, 1.98, 13.274], [9.574, 1.588, 8.604], [8.442, 0.311, 10.779], [6.887, 4.028, 10.032], [10.467, 5.662, 12.106], [5.594, 3.916, 11.064], [1.025, 2.388, 5.931], [9.637, 4.157, 6.679], [4.038, 8.484, 6.14], [7.383, 0.137, 8.555], [5.687, 0.768, 6.746], [5.228, 8.408, 10.654], [4.996, 5.236, 12.012], [1.154, 6.384, 12.848], [10.448, 8.305, 9.221], [4.681, 1.017, 9.92], [8.012, 4.752, 10.917], [1.365, 6.654, 7.869], [8.922, 6.267, 8.3], [8.067, 7.856, 10.25], [2.435, 7.937, 10.119], [2.509, 8.99, 6.246], [0.746, 1.504, 16.08], [2.26, 10.498, 5.721], [3.379, 1.205, 10.839], [4.19, 7.248, 8.517], [8.236, 1.189, 9.423], [9.948, 6.637, 5.953], [6.011, 10.142, 7.887], [7.526, 5.428, 6.259], [3.992, 7.45, 10.102], [5.747, 3.474, 6.661], [6.372, 6.103, 12.376], [4.978, 2.168, 7.201], [10.21, 6.223, 10.619], [0.312, 4.093, 11.975], [4.911, 2.234, 8.844], [9.001, 5.64, 6.808], [7.271, 3.775, 13.25], [5.216, 6.1, 6.621], [1.629, 1.094, 8.145], [0.598, 2.535, 12.082], [0.963, 3.523, 8.308], [6.882, 6.875, 16.188], [9.382, 7.131, 9.594], [4.208, 9.428, 13.907], [3.307, 1.274, 12.477], [7.696, 5.129, 12.497], [4.121, 6.095, 10.95], [7.191, 5.533, 15.436], [2.055, 2.274, 12.822], [6.573, 4.87, 8.714], [2.074, 9.091, 7.799], [5.464, 10.235, 17.78], [5.887, 0.817, 11.004], [10.066, 1.846, 13.097], [3.121, 10.25, 13.041], [2.146, 0.938, 16.617], [6.244, 4.941, 7.107], [4.938, 7.596, 7.149], [1.471, 7.997, 8.794], [6.199, 8.6, 7.421], [1.042, 6.544, 6.27], [1.518, 5.007, 5.986], [0.704, 3.779, 6.706], [7.678, 6.917, 19.207], [4.652, 4.274, 17.297], [6.327, 6.748, 22.528], [9.827, 4.226, 22.338], [2.555, 10.024, 19.823], [8.077, 5.633, 22.82], [8.072, 9.512, 24.274], [8.435, 0.408, 20.785], [6.327, 4.224, 22.336], [4.607, 4.941, 20.441], [2.826, 6.748, 22.53], [6.15, 2.351, 19.161], [4.576, 5.634, 22.82], [1.075, 0.386, 22.806], [8.08, 7.073, 24.34], [7.074, 8.228, 15.266], [9.826, 1.505, 22.52], [6.124, 2.223, 16.206], [2.378, 0.712, 18.227], [6.582, 5.185, 18.668], [8.531, 3.185, 19.97], [4.574, 9.513, 24.278], [4.576, 7.073, 24.343], [7.74, 8.898, 19.508], [6.324, 9.476, 22.324], [4.574, 4.259, 24.289], [9.826, 6.751, 22.518], [4.574, 1.818, 24.335], [9.827, 9.479, 22.322], [6.327, 8.223, 23.91], [4.012, 8.862, 16.793], [8.012, 5.535, 20.733], [2.826, 9.474, 22.324], [9.659, 1.786, 15.036], [9.906, 4.758, 20.176], [0.867, 0.298, 20.733], [4.428, 10.605, 20.614], [1.075, 5.634, 22.819], [9.827, 8.221, 23.905], [1.077, 4.26, 24.291], [1.076, 1.817, 24.337], [5.718, 7.392, 19.634], [2.826, 8.222, 23.911], [2.825, 1.5, 22.518], [3.227, 2.098, 16.105], [5.722, 9.434, 19.609], [9.826, 2.967, 23.918], [6.326, 2.966, 23.916], [10.208, 5.009, 18.28], [1.035, 6.748, 18.278], [8.075, 4.259, 24.292], [5.423, 7.151, 16.882], [2.824, 4.224, 22.335], [4.936, 10.15, 15.21], [8.089, 6.953, 17.266], [4.574, 0.384, 22.804], [1.071, 7.072, 24.34], [6.326, 1.501, 22.522], [9.742, 9.251, 20.036], [2.588, 4.097, 20.237], [8.076, 1.817, 24.338], [4.593, 5.946, 18.453], [0.254, 6.609, 16.432], [1.196, 8.579, 19.326], [3.559, 2.706, 19.165], [1.075, 9.512, 24.277], [9.812, 1.614, 20.003], [8.076, 0.387, 22.805], [0.778, 3.108, 20.139], [2.556, 9.996, 16.064], [6.593, 3.962, 20.222], [2.826, 2.966, 23.914], [8.971, 3.428, 15.737], [3.797, 8.025, 14.549], [8.093, 9.254, 12.882], [4.246, 4.712, 13.267], [9.26, 5.275, 16.534], [8.739, 0.108, 15.72], [1.047, 8.393, 14.576], [9.071, 5.823, 12.983], [9.851, 0.202, 18.668], [3.333, 3.435, 14.387], [6.202, 2.319, 12.457], [4.807, 2.247, 17.653], [7.07, 3.66, 15.205], [9.696, 7.178, 19.557], [5.641, 9.426, 13.055], [7.004, 9.298, 11.318], [1.776, 6.803, 14.866], [3.814, 8.723, 18.858], [7.35, 1.28, 13.861], [2.621, 5.467, 18.757], [7.084, 10.134, 14.78], [2.691, 7.307, 17.019], [2.211, 4.984, 15.104], [1.149, 5.602, 20.737]]}, "run_times": ["melt and quench of 2 cells with the learned potential PET-MAD, 64 runs (168 atoms): 2,465 to 4,937 s each on 4 vCPUs (AMD EPYC, Intel Xeon).", "r²SCAN relaxation, 128 runs (168 atoms): 427 to 2,432 s each on 16 vCPUs (AMD EPYC, Intel Xeon).", "HSE06 single point, 4 runs (168 atoms): 837 to 1,033 s each on 16 vCPUs (AMD EPYC)."]}